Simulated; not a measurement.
{"formula": "KNdTe2", "space_group": "R-3m", "property": "large polarons", "method": {"name": "r²SCAN+rVV10, by Fröhlich's model and Feynman's solution of it, from the band masses, the Born charges and the vibrations at Γ, with the response to a field in r²SCAN", "program": "our DFT code", "known_error": "In our tests on six simple semiconductors and halides, the electrons' coupling lay within 20% of the value that follows from measurements in five (listed by Devreese, arXiv:cond-mat/0004497) and was half of it in CuCl (whose measured phonon we took from memory), and holes, edges of d or f bands and compounds of Pb, Bi or Po weren't tested; none of those tests used our PAW files with 4f in the core."}, "notes": ["Spin–orbit coupling is left out. Where an edge is made of the levels of Te, other than s levels, it can change that carrier's mass severalfold, and the other values change with the mass.", "With 4f held in the core, the band edges are those of the other electrons, and the real crystal may have a 4f level between them.", "Masses are in electron masses, at the polar phonons' energy from each band edge, and α is the Fröhlich coupling. The model leaves out short-range forces, which can trap a carrier whatever its α.", "Here k is in the reciprocal vectors of the cell that is given.", "The remaining notes are on the crystal's structure and ground state.", "Nd is calculated as trivalent, with its 4f electrons held in the core, so their moment and levels are left out. Its PAW file is pslibrary's, regenerated with an added f projector that was set by agreement with VASP.", "The gap in r²SCAN+rVV10 is typically 20 to 30% too narrow, by our tests.", "With spin–orbit coupling a gap in r²SCAN+rVV10 is usually too narrow, so it needn't be nearer the real one than the gap without.", "The ground state's values with spin–orbit coupling are our DFT code's without it, plus the changes that VASP finds in r²SCAN, since our DFT code can't add it with our PAW files that hold 4f electrons in the core."], "caution": "The crystal's structure or ground state is in some doubt; see the notes after the results.", "structure": {"cell": {"a": 4.583, "c": 24.335}, "sites": [["K", "3a", 0, 0, 0], ["Nd", "3b", 0, 0, 0.5], ["Te", "6c", 0, 0, 0.2395]], "relaxed_in": "r²SCAN+rVV10", "starting_structure": "a measured one from the Crystallography Open Database"}, "values": {"electron_frohlich_coupling": 1.61, "electron_polaron_binding_meV": 33, "electron_polaron_mass_m_e": 0.65, "hole_frohlich_coupling": 1.58, "hole_polaron_binding_meV": 32, "hole_polaron_mass_m_e": 0.67, "mean_longitudinal_polar_phonon_meV": 20}, "ground_state": {"method": "r²SCAN+rVV10", "program": "our DFT code", "energy_above_hull_meV_per_atom": 0, "magnetic_order_without_4f_moments": "none"}, "notes_on_the_results": {"notes": ["ε∞ is 6.10 and ε₀ is 12.8, and 1/ε∞ − 1/ε₀, as a mean over directions, is 0.0846. The longitudinal polar modes that screen most lie at about 20 meV.", "Electrons, at the zone-boundary point k = (0, 0.5, 1): the conductivity mass is 0.45, and α uses ⟨√m⟩² = 0.53. Summed over the polar modes, α is 1.61, and with a mean phonon of 20 meV the length √(ħ/2mω) is 19.1 Å. The polaron is bound by 32.7 meV, and its mass is 0.65. With the band's anisotropy, the coupling is taken to add to the polaron's mass as α = 1.91 would in a round band. By direction and band, the masses run from about 0.26 to 1.8 or more, so one mass stands for them only roughly.", "Holes, at Γ: the conductivity mass is 0.48, and α uses ⟨√m⟩² = 0.51, over 2 bands. Summed over the polar modes, α is 1.58, and with a mean phonon of 20 meV the length √(ħ/2mω) is 19.4 Å. The polaron is bound by 32.1 meV, and its mass is 0.67. With the band's anisotropy, the coupling is taken to add to the polaron's mass as α = 1.80 would in a round band. The bands' mixing, which is left out, would make the polaron heavier. By direction and band, the masses run from about 0.17 to 1.9 or more, so one mass stands for them only roughly.", "The remaining notes are on the crystal's structure and ground state.", "The ground state's band edges weren't searched for again with spin–orbit coupling, so its gap with that may be too wide."]}, "run_times": {"this_property": ["Our DFT code, r²SCAN+rVV10 finite-difference Γ-point phonons with their ground state (4 atoms, 108 k-points): 56 s on 16 vCPUs (AMD EPYC).", "Our DFT code, r²SCAN DFPT permittivity and Born charges with their ground state (4 atoms, 108 k-points, 864-point k-mesh for the field's response in a reduced basis, 1,176-point k-mesh for the sum of the electric susceptibility): 4.2 min on 4 vCPUs (AMD EPYC).", "Our DFT code, r²SCAN+rVV10 single point with band energies, 2 runs (4 atoms, 64 k-points): 6 s (bands at 56 k-points) and 12 s (bands at 98 k-points) on 4 vCPUs.", "Together these used 33 vCPU-minutes."]}}